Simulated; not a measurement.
{"formula": "CaCu2Ge2", "space_group": "I4/mmm", "property": "Seebeck coefficient against doping and temperature", "of": {"carriers": "holes"}, "method": {"name": "Boltzmann equation at a constant relaxation time, on r²SCAN's bands with spin–orbit coupling", "program": "The DFT code and BoltzTraP2 26.3.1", "known_error": "In our tests on six undoped semimetals at 300 K, it had the wrong sign in four, and missed the measured coefficients by 9 to 177 μV/K. In later tests with the DFT code on ScAs and WSi₂, whose bands overlap by over 1 eV, it had the right signs, and missed their small coefficients by up to 7 μV/K. Our only test on a doped crystal whose bands overlap by over 0.1 eV in r²SCAN was Cu₃SbSe₄, which is really a semiconductor, and there it missed measured coefficients by up to 340 μV/K."}, "notes": ["Each mass is that of one parabolic band with as many holes and the same conductivity or Seebeck coefficient. Those are of the holes alone, and count the undoped crystal's own among them.", "The values without an axis are for grains of all orientations side by side.", "While one sign of carrier conducts, the coefficient depends on how the relaxation time changes with energy, and not on its length. The second set of values has scattering in proportion to the density of states, which in doped crystals missed measurements by more, nearly always falling short, and sometimes had the wrong sign. Among undoped semimetals it had the measured sign in CoSi, NbP, NbAs, TaAs and ScAs, but on r²SCAN's bands not in Fe₂VAl.", "Doping only moves the Fermi level in the static crystal's bands, which is crude at 10²¹ per cm³. Phonon drag and polarons are left out, and whether the crystal can be so doped or so heated isn't calculated."], "caution": "Some of these results are doubtful; see the notes after them.", "structure": {"cell": {"a": 4.114, "c": 10.178}, "sites": [["Ca", "2a", 0, 0, 0], ["Cu", "4d", 0, 0.5, 0.25], ["Ge", "4e", 0, 0, 0.3779]], "relaxed_in": "r²SCAN", "starting_structure": "a calculated one from the Materials Project"}, "values": {"net_doping_per_cm3": [1e+18, 1e+19, 1e+20, 1e+21], "seebeck_coefficient_microvolt_per_K": {"300 K": [2, 2, 2, 1], "600 K": [4, 4, 4, 3], "900 K": [5, 5, 5, 4]}, "seebeck_coefficient_with_scattering_by_density_of_states_microvolt_per_K": {"300 K": [-2, -2, -2, -3], "600 K": [-3, -4, -4, -6], "900 K": [-6, -6, -6, -9]}, "seebeck_coefficient_by_axis_microvolt_per_K": {"a": {"300 K": [0, 0, 0, 0], "600 K": [0, 0, 0, 0], "900 K": [0, 0, 0, 1]}, "c": {"300 K": [4, 4, 4, 3], "600 K": [8, 8, 8, 6], "900 K": [11, 11, 11, 8]}}, "conductivity_over_relaxation_time_1e18_per_ohm_m_s": {"300 K": [730, 730, 730, 740], "600 K": [730, 730, 730, 740], "900 K": [720, 720, 720, 730]}, "conductivity_over_relaxation_time_by_axis_1e18_per_ohm_m_s": {"a": {"300 K": [610, 610, 610, 610], "600 K": [610, 610, 610, 610], "900 K": [610, 610, 610, 610]}, "c": {"300 K": [970, 970, 970, 1000], "600 K": [960, 960, 960, 990], "900 K": [950, 950, 950, 970]}}, "undoped_seebeck_coefficient_microvolt_per_K": {"300 K": 2, "600 K": 4, "900 K": 5}, "undoped_seebeck_coefficient_with_scattering_by_density_of_states_microvolt_per_K": {"300 K": -2, "600 K": -3, "900 K": -6}, "undoped_seebeck_coefficient_by_axis_microvolt_per_K": {"a": {"300 K": 0, "600 K": 0, "900 K": 0}, "c": {"300 K": 4, "600 K": 8, "900 K": 11}}, "undoped_conductivity_over_relaxation_time_1e18_per_ohm_m_s": {"300 K": 730, "600 K": 730, "900 K": 720}, "undoped_conductivity_over_relaxation_time_by_axis_1e18_per_ohm_m_s": {"a": {"300 K": 610, "600 K": 610, "900 K": 610}, "c": {"300 K": 970, "600 K": 960, "900 K": 950}}, "undoped_carriers_of_each_sign_per_cm3": {"300 K": 8.2e+21, "600 K": 8.3e+21, "900 K": 8.3e+21}, "fermi_level_below_the_valence_band_top_eV": {"300 K": [1.77, 1.77, 1.78, 1.83], "600 K": [1.77, 1.77, 1.78, 1.83], "900 K": [1.77, 1.77, 1.77, 1.83]}, "conductivity_mass_in_electron_masses": {"300 K": [0.51, 0.51, 0.51, 0.53], "600 K": [0.52, 0.52, 0.52, 0.53], "900 K": [0.52, 0.52, 0.52, 0.54]}, "seebeck_mass_in_electron_masses": {"300 K": [0.87, 0.87, 0.86, 0.78], "600 K": [0.84, 0.84, 0.84, 0.76], "900 K": [0.83, 0.82, 0.82, 0.75]}, "highest_power_factor_over_relaxation_time_1e10_W_per_m_K2_s": {"300 K": 0.28, "600 K": 0.95, "900 K": 1.9}, "doping_at_that_power_factor_per_cm3": {"300 K": 1e+17, "600 K": 1e+17, "900 K": 1e+17}, "seebeck_coefficient_at_that_power_factor_microvolt_per_K": {"300 K": 2, "600 K": 4, "900 K": 5}, "overlap_of_these_bands_eV": 3.42}, "ground_state": {"method": "r²SCAN", "program": "dft", "energy_above_hull_meV_per_atom": 0, "magnetic_order": "none"}, "notes_on_the_results": {"notes": ["The undoped crystal's own electrons and holes change the coefficient by 10 μV/K or more up to 10²¹ per cm³ at 300 K, up to 10²¹ at 600 K and up to 10²¹ at 900 K, and the second set's often at heavier doping and lower temperature too. Those values hang on the overlap, and on giving electrons and holes the same relaxation time. r²SCAN can close a real gap.", "The bands have an overlap of 3.42 eV, against an overlap of 3.23 eV without spin–orbit coupling. A narrow gap or an overlap can change much with the method, and these results with it.", "Within 0.3 eV of their top, the valence bands have maxima at a point near k = (0.11, 0.11, 0.94) (4 valleys). Here k is in the reciprocal axes of the conventional cell. Valleys with a barrier of under 15 meV between them count as one.", "BoltzTraP2 interpolated the bands from 810 k-points that symmetry leaves distinct, and misses further points in and around the overlap by about 12 meV.", "If the real crystal has a gap, even HSE06 may leave it too narrow or closed, since the structure was relaxed without one, which can move the bonds that set it.", "The undoped values hang on the overlap, and the coefficient above all on the assumption that electrons and holes have the same relaxation time. At 300, 600 and 900 K the two sets disagree even in its sign, so the bands alone don't settle it.", "The highest power factor is sought among the dopings of 10¹⁷ to 10²¹ per cm³ that give the coefficient the carriers' own sign, and leave the Fermi level within 0.5 eV of the overlap. At 300, 600 and 900 K it is still rising at one of those limits. At 300, 600 and 900 K its coefficient is under 100 μV/K in size, so the carriers' own conduction of heat would leave a poor thermoelectric."]}, "run_times": {"this_property": ["r²SCAN+SOC single point with band energies, 4 runs (5 atoms, 576 k-points): from 13 s (bands at 60 k-points) to 25 s (bands at 277 k-points) on 16 vCPUs (AMD EPYC), summing to 75 s.", "BoltzTraP2, band interpolation and Boltzmann transport (5 atoms, 10 bands, 810 irreducible k-points): 47 s on 4 vCPUs (AMD EPYC).", "BoltzTraP2, band interpolation and search for valleys (5 atoms, 10 bands, 810 irreducible k-points): 35 s on 4 vCPUs (AMD EPYC).", "Together these used 25 vCPU-minutes."]}}